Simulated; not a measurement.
{"formula": "Cs2NaNpF6", "space_group": "Fm-3m", "property": "magnetic ground state among collinear orders", "method": {"name": "r²SCAN", "program": "dft", "known_error": "On compounds of Ce, Yb and the actinides in our tests, it told rightly whether a magnet has a net moment or is an antiferromagnet in 29 of 41, and gave moments to 30 of 43 that have no magnetic order."}, "notes": ["The moments are spins alone, and a site's is that within a sphere whose radius is about 0.4 of its atom's shortest bond.", "The values with spin–orbit coupling rest on a further run, with no atom moved and the spins started along c. All the others leave it out. A small change in an actinide's spin doesn't show that the coupling matters little.", "A partly filled 5f shell has several states in r²SCAN, and a calculation can end in one that is up to 0.1 eV per atom above the lowest, with another gap and another ranking of the magnetic orders.", "The moments on neptunium are the spins alone, without the orbital moment, which opposes the spin and is usually as large or larger. The real moments on neptunium, and their order, may be quite different, or they may vanish.", "r²SCAN puts the filled 5f levels of neptunium too high and the empty ones too low, so the real gap may be much wider than r²SCAN's, as it was by 1.5 to 2 eV in our tests of three dioxides.", "With spin–orbit coupling a gap in r²SCAN is usually too narrow, so it needn't be nearer the real one than the gap without."], "caution": "Some of these results are doubtful; see the notes after them.", "structure": {"cell": {"a": 9.226}, "sites": [["Cs", "8c", 0.25, 0.25, 0.25], ["Na", "4a", 0, 0, 0], ["Np", "4b", 0.5, 0.5, 0.5], ["F", "24e", 0.2501, 0, 0]], "relaxed_in": "r²SCAN", "starting_structure": "a calculated one from the Alexandria database"}, "values": {"magnetic_order": "ferromagnetic", "kind_of_order_is_decided_in_this_method": false, "net_moment_μB_per_formula_unit": 4.0, "magnetisation_T": 0.24, "site_moments_μB": {"Np": 3.41}, "with_spin_orbit": {"sizes_of_spin_moments_μB": {"Np": 3.29}, "net_spin_moment_μB_per_formula_unit": 3.88}, "without_it_on_the_same_k_points": {"sizes_of_spin_moments_μB": {"Np": 3.41}, "net_spin_moment_μB_per_formula_unit": 4.0}, "list_of_orders_from_another_structure_or_filling": [{"order": "spins opposed in half of the Np–Np pairs at 6.49 Å", "energy_meV_per_magnetic_atom": -245}, {"order": "parallel spins", "energy_meV_per_magnetic_atom": 0}, {"order": "spins opposed in 2/3 of the Np–Np pairs at 6.49 Å", "energy_meV_per_magnetic_atom": 0.0}]}, "ground_state": {"method": "r²SCAN", "program": "dft", "energy_above_hull_meV_per_atom": 16}, "notes_on_the_results": {"notes": ["By their coarse meshes of k-points, the list's energies can be several meV off.", "The magnetic order is undecided, since the lowest states are too close to rank with confidence. One of them has opposed spins and no net moment, and the values are for another.", "This is the lowest state found from three collinear starts. The list's distances and energies, per Np, are from rougher runs with fewer k-points, on the structure to which parallel spins first relaxed. With the two compared states relaxed and with the full k-points, the best other state lies within 0.1 meV per Np of it.", "Parallel spins gain 290 meV per Np by a distortion that changes the crystal's symmetry, to which an opposed order led, and the comparison allows for that. Much of that gain may come from another filling of the f orbitals, and not from the atoms' moves.", "A distortion to a lower symmetry strains the crystal by up to 1.3% and shifts atoms by up to 0.05 Å, which is averaged out in the structure that is given.", "The list is from before parallel spins gained 290 meV per Np, so its differences hold much of that gain, and aren't couplings of the spins."]}}